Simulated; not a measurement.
{"formula": "Nb3VGa2C2", "space_group": "P3m1", "property": "relaxed structure and formation energy", "method": {"name": "r²SCAN", "program": "dft", "known_error": "On magnetic metals in our tests, it missed measured formation enthalpies by 0.08 eV per atom and volumes by 2% on average. Its competing phases and elements may have used any of our builds. Put on one zero, their energies agreed within 0.13 meV per atom in nine of ten, but about one magnetic run in fifty ended in another state."}, "notes": ["A learned potential took the relaxation's first steps, and DFT finished it. No distortion of lower symmetry was looked for, except any that an order of spins or orbitals brings, so the crystal may be unstable against one.", "The hull is built from a list of measured and predicted phases of these elements, in the same method. Most of those were relaxed by a learned potential and then loosely by DFT, which in a few left the potential's cell as it was.", "In our tests the cohesive energies of 22 transition metals missed by 0.4 eV per atom on average, and a compound carries its elements' errors in proportion.", "The states at the Fermi level are averaged over about 0.1 eV.", "A label such as Nb1 counts that element's sites, in the structure's order.", "The formation energy is relative to bcc Nb, bcc V, α-Ga and graphite.", "Our list of phases has no other structure of this formula, so none was compared."], "caution": "Some of these results are doubtful; see the notes after them.", "structure": {"cell": {"a": 3.091, "c": 13.358}, "sites": [["Nb", "1a", 0, 0, 0], ["Nb", "1a", 0, 0, 0.3281], ["Nb", "1b", "1/3", "2/3", 0.5141], ["V", "1b", "1/3", "2/3", 0.8303], ["Ga", "1a", 0, 0, 0.6781], ["Ga", "1b", "1/3", "2/3", 0.1642], ["C", "1c", "2/3", "1/3", 0.4211], ["C", "1c", "2/3", "1/3", 0.9052]], "relaxed_in": "r²SCAN", "before_relaxation": {"source": "a calculated one from the Open Quantum Materials Database", "space_group": "P3m1", "cell": {"a": 3.111, "c": 13.42}, "sites": [["Nb", "1a", 0, 0, 0], ["Nb", "1a", 0, 0, 0.3282], ["Nb", "1b", "1/3", "2/3", 0.5135], ["V", "1b", "1/3", "2/3", 0.8314], ["Ga", "1a", 0, 0, 0.6792], ["Ga", "1b", "1/3", "2/3", 0.1639], ["C", "1c", "2/3", "1/3", 0.4207], ["C", "1c", "2/3", "1/3", 0.9059]]}}, "values": {"formation_energy_eV_per_atom": -0.577, "energy_above_hull_meV_per_atom": 23, "cohesive_energy_eV_per_atom": 6.19, "band_gap_eV": 0.0, "states_at_fermi_level_per_eV_per_atom": 0.46, "unenhanced_sommerfeld_coefficient_mJ_per_K2_per_mol_of_atoms": 1.08, "density_g_per_cm3": 7.41, "volume_Å3_per_atom": 13.82, "magnetic_order": "antiferromagnetic", "kind_of_order_is_decided_in_this_method": false, "net_moment_μB_per_formula_unit": 0.0, "dimensions_of_bonding": 3, "is_polar": true, "nearest_neighbours_Å": {"V–C": 2.05, "Nb–C": 2.17, "V–Ga": 2.7, "Nb–Ga": 2.82}, "neighbours": {"Nb1": "3 C at 2.19 Å, 3 Ga at 2.83 Å, 3 V at 2.89 Å and 6 Nb at 3.09 Å", "Nb2 and Nb3": "3 C at 2.17 Å, 3 Ga at 2.82 to 2.83 Å and 9 Nb at 3.06 to 3.09 Å", "V": "3 C at 2.05 Å, 3 Ga at 2.70 Å, 3 Nb at 2.89 Å and 6 V at 3.09 Å", "Ga1": "3 V at 2.70 Å, 3 Nb at 2.83 Å and 6 Ga at 3.09 Å", "Ga2": "6 Nb (3 at 2.82 and 3 at 2.83 Å) and 6 Ga at 3.09 Å [anticuboctahedron]", "C1": "6 Nb at 2.17 Å [CNb₆ octahedron]", "C2": "3 V at 2.05 Å and 3 Nb at 2.19 Å [CV₃Nb₃ octahedron, angles 86 to 98°]"}, "lowest_mixture_of_other_formulas": [{"formula": "Nb2GaC", "space_group": "P6_3/mmc", "share_of_atoms": 0.75, "formation_energy_eV_per_atom": -0.604, "structure_is_from": "the Materials Project"}, {"formula": "V2GaC", "space_group": "P6_3/mmc", "share_of_atoms": 0.25, "formation_energy_eV_per_atom": -0.586, "structure_is_from": "the Materials Project"}], "energy_above_that_mixture_meV_per_atom": 23}, "notes_on_the_results": {"notes": ["Through its 3 C, Nb1 shares edges with 3 V, and corners with 6 Nb (Nb–C–Nb 90°) and 3 V. Through their 3 C, Nb2 and Nb3 each share edges with 3 Nb, and corners with 9 Nb (Nb–C–Nb 91 to 180°). Through its 3 C, V shares edges with 3 Nb, and corners with 3 Nb and 6 V (V–C–V 98°). That count leaves out Ga.", "The magnetic order is undecided, since the lowest states are too close to rank with confidence. Only some starts reach its moments, and DFT often gives such a metal moments that the real one lacks, so this one's may not be real."]}, "run_times": {"relaxation_and_ground_state": ["The learned potential PET-OMat, first guess at the structure, which DFT may not use (8 atoms): 13 s on 4 vCPUs (AMD EPYC).", "r²SCAN single point, 8 runs: from 9 s (8 atoms, 288 k-points, light settings) to 39 s (16 atoms, 144 k-points, spin-polarised, light settings) on 4 vCPUs (AMD EPYC), summing to 2.9 min.", "r²SCAN single point, 4 runs (spin-polarised): from 16 s (16 atoms, 144 k-points, light settings) to 49 s (32 atoms, 72 k-points, light settings) on 16 vCPUs (AMD EPYC), summing to 2.0 min.", "r²SCAN relaxation (8 atoms, 432 k-points, 5 steps): 9 s on 16 vCPUs (AMD EPYC).", "r²SCAN single point with band energies (16 atoms, 512 k-points, bands at 314 k-points, spin-polarised): 93 s on 16 vCPUs (AMD EPYC).", "Together these used 73 vCPU-minutes."]}}